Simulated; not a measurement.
{"material": "amorphous Ti₀.₈Ba₀.₂O₁.₈ on GaN", "family": "amorphous insulators on GaN and silicon carbide", "design": {"channel": "GaN", "host": "Ti", "guest": "Ba", "share": 0.2, "nitrogen": 0}, "what": "one periodic stack of amorphous Ti₀.₈Ba₀.₂O₁.₈ and GaN(0001), with two interfaces", "formula": "Ba8Ga120Ti32H18N120O81", "method": "Quenched from the melt with the learned potential PET-MAD, and partly relaxed in r²SCAN with the channel's inner planes held. The barriers use this stack's line-up, HSE06 edges for the channel, and dielectric-dependent PBE0 edges for the vibrating glass. The channel is two mirrored halves, whose backs are capped with hydrogen and face each other across a gap.", "check_against_measurements": {"summary": "Barriers for holes were compared with 18 photoemission values from three groups, mostly of simple oxides on GaN. A change of insulator within one group's values was 0.63 eV off, against 1.03 eV for predicting no change, but among the metal oxides alone it was hardly better than predicting no change. Barriers for electrons failed the same check (1.6 eV off, no better than no change), and oxynitrides, the interface's own dipole and the other properties are unchecked.", "properties": {"barrier for holes": {"bar": "missed, with an error in a change of 0.63 eV, where 0.5 was allowed and predicting no change gives 1.03", "least_change_taken_as_resolved": "0.65 eV"}}, "failed": {"barrier for electrons": "an error in a change of 1.63 eV, against a bar of 0.50 and 1.60 for predicting no change"}}, "known_limit": "Against 12 measured cases on GaN and SiC, ten of this method's conduction edges were within about 0.8 eV, as often high as low. MgO's was about 3 eV too low, and that of an oxide of Al and Ti 1.5 eV too high. So a change in the barrier for electrons between insulators was no better than predicting none.", "caveats": ["By our own rule, a cell is partly crystallised if its cations' strongest Bragg peak is over half a perfect crystal's. Glassy ones have 0.15 to 0.4 of it, and some lie between.", "The hybrid's gaps of these glasses can miss those of real films by about 2 eV either way. Silica's is 9.9 eV against a measured 8.9 (Afanas'ev and Stesmans, 2000), and MgO's barriers on GaN are 2.3 eV for holes and 0.1 for electrons, against a measured 1.2 and 2.8 (Supardan and colleagues, 2019)."], "against_photoemission": "This very pair wasn't compared. In the check's TiO₂ on GaN, the insulator's conduction edge over the channel's valence edge is 0.53 eV above one group's measured value, and the barrier for holes is 0.34 eV above one group's measured value. This design may miss by another amount.", "quench_ps": 13.8, "partly_crystallised": false, "strongest_bragg_peak_of_the_cations": 0.235, "barriers_ev": {"electrons": 1.117, "holes": 0.763}, "r2scan_gap_at_one_k_point_ev": 2.219, "largest_force_left_ev_angstrom": 0.105, "structure_from_learned_potential": {"lattice_angstrom": [[9.567, 5.524, 0.0], [-9.567, 5.524, 0.0], [0.0, 0.0, 48.434]], "sites_fractional": [["Ga", 0.0001, 0.4989, 0.5782], ["Ga", 0.169, 0.8328, 0.5809], ["Ga", 0.0025, 0.9985, 0.5778], ["Ga", 0.1688, 0.3393, 0.5808], ["Ga", 0.3339, 0.6657, 0.5783], ["Ga", 0.3347, 0.1662, 0.5788], ["Ga", 0.5006, 0.5012, 0.5778], ["Ga", 0.6688, 0.8357, 0.58], ["Ga", 0.5001, 0.9962, 0.5799], ["Ga", 0.6678, 0.3377, 0.5802], ["Ga", 0.8388, 0.6673, 0.5788], ["Ga", 0.839, 0.1668, 0.5791], ["N", 0.1661, 0.6667, 0.5662], ["N", 0.3344, 0.9986, 0.5663], ["N", 0.1682, 0.1707, 0.5672], ["N", 0.3338, 0.5001, 0.5653], ["N", 0.5021, 0.8318, 0.5657], ["N", 0.501, 0.3328, 0.5658], ["N", 0.6713, 0.6693, 0.5668], ["N", 0.8358, 0.0001, 0.5653], ["N", 0.6686, 0.1679, 0.5685], ["N", 0.8333, 0.4986, 0.5654], ["N", 0.0055, 0.8338, 0.5655], ["N", 0.002, 0.3338, 0.5654], ["Ga", 0.1664, 0.6671, 0.5258], ["Ga", 0.3331, 0.9992, 0.526], ["Ga", 0.167, 0.168, 0.5262], ["Ga", 0.3328, 0.4997, 0.5255], ["Ga", 0.5006, 0.8331, 0.5257], ["Ga", 0.5004, 0.3331, 0.5256], ["Ga", 0.6677, 0.6677, 0.526], ["Ga", 0.8334, 0.9998, 0.5255], ["Ga", 0.6669, 0.167, 0.5266], ["Ga", 0.8331, 0.4996, 0.5255], ["Ga", 0.0012, 0.8332, 0.5256], ["Ga", 0.0006, 0.3333, 0.5256], ["N", 0.0, 0.5, 0.5125], ["N", 0.1667, 0.8333, 0.5125], ["N", 0.0, 0.0, 0.5125], ["N", 0.1667, 0.3333, 0.5125], ["N", 0.3333, 0.6667, 0.5125], ["N", 0.3333, 0.1667, 0.5125], ["N", 0.5, 0.5, 0.5125], ["N", 0.6667, 0.8333, 0.5125], ["N", 0.5, 0.0, 0.5125], ["N", 0.6667, 0.3333, 0.5125], ["N", 0.8333, 0.6667, 0.5125], ["N", 0.8333, 0.1667, 0.5125], ["Ga", 0.0, 0.5, 0.472], ["Ga", 0.1667, 0.8333, 0.472], ["Ga", 0.0, 0.0, 0.472], ["Ga", 0.1667, 0.3333, 0.472], ["Ga", 0.3333, 0.6667, 0.472], ["Ga", 0.3333, 0.1667, 0.472], ["Ga", 0.5, 0.5, 0.472], ["Ga", 0.6667, 0.8333, 0.472], ["Ga", 0.5, 0.0, 0.472], ["Ga", 0.6667, 0.3333, 0.472], ["Ga", 0.8333, 0.6667, 0.472], ["Ga", 0.8333, 0.1667, 0.472], ["N", 0.1667, 0.6667, 0.4588], ["N", 0.3333, 1.0, 0.4588], ["N", 0.1667, 0.1667, 0.4588], ["N", 0.3333, 0.5, 0.4588], ["N", 0.5, 0.8333, 0.4588], ["N", 0.5, 0.3333, 0.4588], ["N", 0.6667, 0.6667, 0.4588], ["N", 0.8333, 1.0, 0.4588], ["N", 0.6667, 0.1667, 0.4588], ["N", 0.8333, 0.5, 0.4588], ["N", 0.0, 0.8333, 0.4588], ["N", 1.0, 0.3333, 0.4588], ["Ga", 0.1667, 0.6667, 0.4184], ["Ga", 0.3333, 1.0, 0.4184], ["Ga", 0.1667, 0.1667, 0.4184], ["Ga", 0.3333, 0.5, 0.4184], ["Ga", 0.5, 0.8333, 0.4184], ["Ga", 0.5, 0.3333, 0.4184], ["Ga", 0.6667, 0.6667, 0.4184], ["Ga", 0.8333, 1.0, 0.4184], ["Ga", 0.6667, 0.1667, 0.4184], ["Ga", 0.8333, 0.5, 0.4184], ["Ga", 0.0, 0.8333, 0.4184], ["Ga", 1.0, 0.3333, 0.4184], ["N", 0.0, 0.5, 0.4052], ["N", 0.1667, 0.8333, 0.4052], ["N", 0.0, 0.0, 0.4052], ["N", 0.1667, 0.3333, 0.4052], ["N", 0.3333, 0.6667, 0.4052], ["N", 0.3333, 0.1667, 0.4052], ["N", 0.5, 0.5, 0.4052], ["N", 0.6667, 0.8333, 0.4052], ["N", 0.5, 0.0, 0.4052], ["N", 0.6667, 0.3333, 0.4052], ["N", 0.8333, 0.6667, 0.4052], ["N", 0.8333, 0.1667, 0.4052], ["Ga", 0.0, 0.5, 0.3648], ["Ga", 0.1667, 0.8333, 0.3648], ["Ga", 0.0, 0.0, 0.3648], ["Ga", 0.1667, 0.3333, 0.3648], ["Ga", 0.3333, 0.6667, 0.3648], ["Ga", 0.3333, 0.1667, 0.3648], ["Ga", 0.5, 0.5, 0.3648], ["Ga", 0.6667, 0.8333, 0.3648], ["Ga", 0.5, 0.0, 0.3648], ["Ga", 0.6667, 0.3333, 0.3648], ["Ga", 0.8333, 0.6667, 0.3648], ["Ga", 0.8333, 0.1667, 0.3648], ["N", 0.1667, 0.6667, 0.3516], ["N", 0.3333, 1.0, 0.3516], ["N", 0.1667, 0.1667, 0.3516], ["N", 0.3333, 0.5, 0.3516], ["N", 0.5, 0.8333, 0.3516], ["N", 0.5, 0.3333, 0.3516], ["N", 0.6667, 0.6667, 0.3516], ["N", 0.8333, 1.0, 0.3516], ["N", 0.6667, 0.1667, 0.3516], ["N", 0.8333, 0.5, 0.3516], ["N", 0.0, 0.8333, 0.3516], ["N", 1.0, 0.3333, 0.3516], ["H", 0.3333, 1.0, 0.3305], ["H", 0.1667, 0.1667, 0.3305], ["H", 0.3333, 0.5, 0.3305], ["H", 0.5, 0.8333, 0.3305], ["H", 0.6667, 0.6667, 0.3305], ["H", 0.6667, 0.1667, 0.3305], ["H", 0.8333, 0.5, 0.3305], ["H", 0.0, 0.8333, 0.3305], ["H", 1.0, 0.3333, 0.3305], ["Ga", 0.9987, 0.5008, 0.9997], ["Ga", 0.1641, 0.8324, 0.0003], ["Ga", 0.0028, 0.0047, 0.0031], ["Ga", 0.1626, 0.3361, 0.0026], ["Ga", 0.3332, 0.6673, 0.9997], ["Ga", 0.3314, 0.1675, 0.0014], ["Ga", 0.4954, 0.4954, 0.9983], ["Ga", 0.6677, 0.8323, 0.0013], ["Ga", 0.4979, 0.999, 0.0009], ["Ga", 0.6657, 0.3308, 0.0], ["Ga", 0.8333, 0.6654, 0.9993], ["Ga", 0.8317, 0.1681, 0.0003], ["N", 0.1661, 0.6666, 0.0132], ["N", 0.3301, 1.0, 0.0135], ["N", 0.1668, 0.1714, 0.0148], ["N", 0.3339, 0.5022, 0.0133], ["N", 0.5006, 0.8319, 0.0133], ["N", 0.4998, 0.3332, 0.0129], ["N", 0.6637, 0.6607, 0.0124], ["N", 0.833, 0.0021, 0.0138], ["N", 0.6632, 0.1638, 0.0138], ["N", 0.8325, 0.5007, 0.0129], ["N", 0.9984, 0.8329, 0.0136], ["N", 0.9968, 0.3353, 0.0142], ["Ga", 0.1666, 0.6664, 0.0534], ["Ga", 0.3329, 0.9999, 0.0537], ["Ga", 0.1671, 0.1675, 0.0546], ["Ga", 0.3344, 0.501, 0.0535], ["Ga", 0.4999, 0.8329, 0.0536], ["Ga", 0.5005, 0.3339, 0.0533], ["Ga", 0.6662, 0.6651, 0.0531], ["Ga", 0.833, 0.0007, 0.0539], ["Ga", 0.6663, 0.1663, 0.0537], ["Ga", 0.8335, 0.5003, 0.0533], ["Ga", 0.9997, 0.8324, 0.0538], ["Ga", 0.9993, 0.3338, 0.054], ["N", 0.0, 0.5, 0.0668], ["N", 0.1667, 0.8333, 0.0668], ["N", 0.0, 0.0, 0.0668], ["N", 0.1667, 0.3333, 0.0668], ["N", 0.3333, 0.6667, 0.0668], ["N", 0.3333, 0.1667, 0.0668], ["N", 0.5, 0.5, 0.0668], ["N", 0.6667, 0.8333, 0.0668], ["N", 0.5, 0.0, 0.0668], ["N", 0.6667, 0.3333, 0.0668], ["N", 0.8333, 0.6667, 0.0668], ["N", 0.8333, 0.1667, 0.0668], ["Ga", 0.0, 0.5, 0.1072], ["Ga", 0.1667, 0.8333, 0.1072], ["Ga", 0.0, 0.0, 0.1072], ["Ga", 0.1667, 0.3333, 0.1072], ["Ga", 0.3333, 0.6667, 0.1072], ["Ga", 0.3333, 0.1667, 0.1072], ["Ga", 0.5, 0.5, 0.1072], ["Ga", 0.6667, 0.8333, 0.1072], ["Ga", 0.5, 0.0, 0.1072], ["Ga", 0.6667, 0.3333, 0.1072], ["Ga", 0.8333, 0.6667, 0.1072], ["Ga", 0.8333, 0.1667, 0.1072], ["N", 0.1667, 0.6667, 0.1205], ["N", 0.3333, 1.0, 0.1205], ["N", 0.1667, 0.1667, 0.1205], ["N", 0.3333, 0.5, 0.1205], ["N", 0.5, 0.8333, 0.1205], ["N", 0.5, 0.3333, 0.1205], ["N", 0.6667, 0.6667, 0.1205], ["N", 0.8333, 1.0, 0.1205], ["N", 0.6667, 0.1667, 0.1205], ["N", 0.8333, 0.5, 0.1205], ["N", 0.0, 0.8333, 0.1205], ["N", 1.0, 0.3333, 0.1205], ["Ga", 0.1667, 0.6667, 0.1609], ["Ga", 0.3333, 1.0, 0.1609], ["Ga", 0.1667, 0.1667, 0.1609], ["Ga", 0.3333, 0.5, 0.1609], ["Ga", 0.5, 0.8333, 0.1609], ["Ga", 0.5, 0.3333, 0.1609], ["Ga", 0.6667, 0.6667, 0.1609], ["Ga", 0.8333, 1.0, 0.1609], ["Ga", 0.6667, 0.1667, 0.1609], ["Ga", 0.8333, 0.5, 0.1609], ["Ga", 0.0, 0.8333, 0.1609], ["Ga", 1.0, 0.3333, 0.1609], ["N", 0.0, 0.5, 0.1741], ["N", 0.1667, 0.8333, 0.1741], ["N", 0.0, 0.0, 0.1741], ["N", 0.1667, 0.3333, 0.1741], ["N", 0.3333, 0.6667, 0.1741], ["N", 0.3333, 0.1667, 0.1741], ["N", 0.5, 0.5, 0.1741], ["N", 0.6667, 0.8333, 0.1741], ["N", 0.5, 0.0, 0.1741], ["N", 0.6667, 0.3333, 0.1741], ["N", 0.8333, 0.6667, 0.1741], ["N", 0.8333, 0.1667, 0.1741], ["Ga", 0.0, 0.5, 0.2145], ["Ga", 0.1667, 0.8333, 0.2145], ["Ga", 0.0, 0.0, 0.2145], ["Ga", 0.1667, 0.3333, 0.2145], ["Ga", 0.3333, 0.6667, 0.2145], ["Ga", 0.3333, 0.1667, 0.2145], ["Ga", 0.5, 0.5, 0.2145], ["Ga", 0.6667, 0.8333, 0.2145], ["Ga", 0.5, 0.0, 0.2145], ["Ga", 0.6667, 0.3333, 0.2145], ["Ga", 0.8333, 0.6667, 0.2145], ["Ga", 0.8333, 0.1667, 0.2145], ["N", 0.1667, 0.6667, 0.2277], ["N", 0.3333, 1.0, 0.2277], ["N", 0.1667, 0.1667, 0.2277], ["N", 0.3333, 0.5, 0.2277], ["N", 0.5, 0.8333, 0.2277], ["N", 0.5, 0.3333, 0.2277], ["N", 0.6667, 0.6667, 0.2277], ["N", 0.8333, 1.0, 0.2277], ["N", 0.6667, 0.1667, 0.2277], ["N", 0.8333, 0.5, 0.2277], ["N", 0.0, 0.8333, 0.2277], ["N", 1.0, 0.3333, 0.2277], ["H", 0.3333, 1.0, 0.2488], ["H", 0.1667, 0.1667, 0.2488], ["H", 0.3333, 0.5, 0.2488], ["H", 0.5, 0.8333, 0.2488], ["H", 0.6667, 0.6667, 0.2488], ["H", 0.6667, 0.1667, 0.2488], ["H", 0.8333, 0.5, 0.2488], ["H", 0.0, 0.8333, 0.2488], ["H", 1.0, 0.3333, 0.2488], ["O", 0.0356, 0.3067, 0.7465], ["O", 0.1748, 0.8308, 0.6202], ["Ti", 0.6288, 0.2428, 0.8543], ["O", 0.3574, 0.9726, 0.6643], ["O", 0.1249, 0.9549, 0.6635], ["Ti", 0.8998, 0.5315, 0.8151], ["Ti", 0.7693, 0.098, 0.814], ["O", 0.8387, 0.4912, 0.9209], ["O", 0.216, 0.2034, 0.6667], ["O", 0.648, 0.6755, 0.7052], ["Ti", 0.8637, 0.8597, 0.9481], ["O", 0.7874, 0.5613, 0.7923], ["O", 0.9896, 0.3562, 0.9173], ["O", 0.8157, 0.4324, 0.8514], ["Ti", 0.9895, 0.332, 0.6389], ["Ti", 0.78, 0.5064, 0.8838], ["Ba", 0.0979, 0.3376, 0.7969], ["Ti", 0.3473, 0.3301, 0.6865], ["O", 0.4606, 0.9636, 0.964], ["O", 0.9894, 0.966, 0.6159], ["O", 0.1825, 0.0098, 0.8183], ["O", 0.1563, 0.6597, 0.9214], ["O", 0.4175, 0.1552, 0.776], ["O", 0.9299, 0.1351, 0.8295], ["O", 0.2632, 0.2815, 0.7661], ["O", 0.3643, 0.9014, 0.8132], ["Ti", 0.8504, 0.5073, 0.641], ["O", 0.9361, 0.8338, 0.7077], ["Ti", 0.9937, 0.6636, 0.9312], ["O", 0.8605, 0.3665, 0.6602], ["O", 0.9672, 0.6627, 0.6642], ["O", 0.845, 0.0412, 0.7796], ["Ti", 0.2979, 0.5403, 0.6453], ["O", 0.1803, 0.8573, 0.7692], ["Ti", 0.5509, 0.4231, 0.6403], ["O", 0.8799, 0.6647, 0.6157], ["O", 0.6806, 0.3242, 0.9628], ["O", 0.2989, 0.1742, 0.964], ["O", 0.3179, 0.6651, 0.616], ["O", 0.6415, 0.3512, 0.7585], ["O", 0.7038, 0.5306, 0.6617], ["Ti", 0.7886, 0.67, 0.6934], ["O", 0.7833, 0.7659, 0.7622], ["Ti", 0.8012, 0.3052, 0.9412], ["Ba", 0.1904, 0.9091, 0.7134], ["Ti", 0.2904, 0.3393, 0.9433], ["O", 0.3237, 0.6746, 0.961], ["O", 0.4712, 0.0774, 0.8721], ["O", 0.8055, 0.8804, 0.9132], ["O", 0.5752, 0.854, 0.7577], ["Ti", 0.186, 0.0365, 0.9381], ["O", 0.5634, 0.2656, 0.8221], ["O", 0.4856, 0.4985, 0.6153], ["Ti", 0.4403, 0.3074, 0.7533], ["Ti", 0.3047, 0.1027, 0.651], ["O", 0.8389, 0.1974, 0.9633], ["O", 0.67, 0.3836, 0.6183], ["O", 0.1296, 0.4426, 0.6646], ["Ti", 0.7586, 0.9152, 0.7526], ["O", 0.6166, 0.3448, 0.8852], ["O", 0.465, 0.2722, 0.6652], ["O", 0.1605, 0.3545, 0.964], ["O", 0.2802, 0.4634, 0.9191], ["Ti", 0.1802, 0.687, 0.7703], ["Ti", 0.1307, 0.4835, 0.9357], ["Ba", 0.2087, 0.8691, 0.8599], ["Ti", 0.4998, 0.0526, 0.9069], ["O", 0.599, 0.0645, 0.7868], ["O", 0.8021, 0.986, 0.7173], ["O", 0.973, 0.6843, 0.8907], ["O", 0.9153, 0.1063, 0.6658], ["O", 0.3212, 0.0054, 0.9219], ["O", 0.5318, 0.5029, 0.7549], ["O", 0.4562, 0.4666, 0.9602], ["Ti", 0.2908, 0.9942, 0.7947], ["O", 0.9912, 0.692, 0.8311], ["O", 0.3393, 0.1602, 0.6165], ["O", 0.8099, 0.291, 0.8016], ["O", 0.0194, 0.8606, 0.9237], ["O", 0.6347, 0.8921, 0.8168], ["O", 0.973, 0.9312, 0.8652], ["Ti", 0.1586, 0.2631, 0.7349], ["O", 0.3393, 0.6929, 0.7817], ["O", 0.8602, 0.6934, 0.9604], ["O", 0.6916, 0.8738, 0.6173], ["O", 0.3856, 0.2457, 0.7192], ["Ba", 0.4237, 0.6726, 0.7167], ["O", 0.8063, 0.5664, 0.724], ["Ti", 0.0009, 0.8183, 0.6416], ["O", 0.447, 0.8669, 0.9118], ["Ba", 0.9567, 0.4329, 0.711], ["O", 0.0135, 0.0071, 0.9645], ["O", 0.7123, 0.1377, 0.8493], ["O", 0.9694, 0.466, 0.6162], ["Ba", 0.9027, 0.1349, 0.8837], ["O", 0.163, 0.378, 0.6182], ["Ti", 0.3244, 0.8289, 0.944], ["Ti", 0.8944, 0.8061, 0.89], ["O", 0.9979, 0.504, 0.9611], ["O", 0.2683, 0.4053, 0.7116], ["O", 0.0865, 0.0973, 0.7163], ["Ti", 0.5011, 0.8681, 0.7929], ["O", 0.4205, 0.4902, 0.6644], ["O", 0.8522, 0.8449, 0.6603], ["O", 0.1642, 0.8272, 0.9616], ["O", 0.6857, 0.1662, 0.9151], ["Ba", 0.9086, 0.8672, 0.8118], ["Ti", 0.631, 0.2439, 0.7882], ["Ti", 0.8518, 0.9843, 0.6347], ["O", 0.882, 0.1652, 0.6166], ["Ba", 0.5321, 0.6832, 0.921], ["O", 0.725, 0.6401, 0.8819], ["Ti", 0.3402, 0.8384, 0.6384], ["Ti", 0.7204, 0.5736, 0.7564], ["O", 0.1664, 0.6539, 0.7344], ["Ti", 0.9328, 0.9932, 0.6939], ["O", 0.1892, 0.1734, 0.9188], ["O", 0.0457, 0.546, 0.7922], ["O", 0.4764, 0.9572, 0.617], ["O", 0.7002, 0.8263, 0.964], ["O", 0.3465, 0.7067, 0.6648]]}, "structure_after_r2scan": {"lattice_angstrom": [[9.567, 5.524, 0.0], [-9.567, 5.524, 0.0], [0.0, 0.0, 48.434]], "sites_fractional": [["Ga", 0.9995, 0.4998, 0.5776], ["Ga", 0.1683, 0.8342, 0.5807], ["Ga", 0.0016, 0.9989, 0.5782], ["Ga", 0.1687, 0.3414, 0.5811], ["Ga", 0.3337, 0.6677, 0.5787], ["Ga", 0.3375, 0.1696, 0.5797], ["Ga", 0.5018, 0.5018, 0.5778], ["Ga", 0.668, 0.8362, 0.5797], ["Ga", 0.5, 0.9972, 0.5799], ["Ga", 0.6686, 0.3365, 0.5787], ["Ga", 0.8386, 0.6678, 0.5787], ["Ga", 0.8391, 0.1666, 0.5791], ["N", 0.1659, 0.6681, 0.5661], ["N", 0.3343, 0.0014, 0.5666], ["N", 0.1693, 0.1718, 0.568], ["N", 0.3349, 0.502, 0.5658], ["N", 0.5014, 0.833, 0.5656], ["N", 0.5018, 0.3339, 0.5653], ["N", 0.6713, 0.6701, 0.5667], ["N", 0.836, 0.0005, 0.5653], ["N", 0.6691, 0.167, 0.5678], ["N", 0.8336, 0.5, 0.5649], ["N", 0.005, 0.8349, 0.5655], ["N", 0.0019, 0.3344, 0.5654], ["Ga", 0.1666, 0.6674, 0.5258], ["Ga", 0.3332, 0.9999, 0.5263], ["Ga", 0.1673, 0.1682, 0.5266], ["Ga", 0.3329, 0.5, 0.5258], ["Ga", 0.5004, 0.8332, 0.5258], ["Ga", 0.5001, 0.3331, 0.5255], ["Ga", 0.6677, 0.6678, 0.5261], ["Ga", 0.8335, 0.9999, 0.5255], ["Ga", 0.667, 0.1665, 0.5264], ["Ga", 0.8333, 0.5, 0.5252], ["Ga", 0.0012, 0.8334, 0.5256], ["Ga", 0.0006, 0.3333, 0.5256], ["N", 0.0, 0.5, 0.5125], ["N", 0.1667, 0.8333, 0.5125], ["N", 0.0, 0.0, 0.5125], ["N", 0.1667, 0.3333, 0.5125], ["N", 0.3333, 0.6667, 0.5125], ["N", 0.3333, 0.1667, 0.5125], ["N", 0.5, 0.5, 0.5125], ["N", 0.6667, 0.8333, 0.5125], ["N", 0.5, 0.0, 0.5125], ["N", 0.6667, 0.3333, 0.5125], ["N", 0.8333, 0.6667, 0.5125], ["N", 0.8333, 0.1667, 0.5125], ["Ga", 0.0, 0.5, 0.472], ["Ga", 0.1667, 0.8333, 0.472], ["Ga", 0.0, 0.0, 0.472], ["Ga", 0.1667, 0.3333, 0.472], ["Ga", 0.3333, 0.6667, 0.472], ["Ga", 0.3333, 0.1667, 0.472], ["Ga", 0.5, 0.5, 0.472], ["Ga", 0.6667, 0.8333, 0.472], ["Ga", 0.5, 0.0, 0.472], ["Ga", 0.6667, 0.3333, 0.472], ["Ga", 0.8333, 0.6667, 0.472], ["Ga", 0.8333, 0.1667, 0.472], ["N", 0.1667, 0.6667, 0.4588], ["N", 0.3333, 1.0, 0.4588], ["N", 0.1667, 0.1667, 0.4588], ["N", 0.3333, 0.5, 0.4588], ["N", 0.5, 0.8333, 0.4588], ["N", 0.5, 0.3333, 0.4588], ["N", 0.6667, 0.6667, 0.4588], ["N", 0.8333, 1.0, 0.4588], ["N", 0.6667, 0.1667, 0.4588], ["N", 0.8333, 0.5, 0.4588], ["N", 0.0, 0.8333, 0.4588], ["N", 1.0, 0.3333, 0.4588], ["Ga", 0.1667, 0.6667, 0.4184], ["Ga", 0.3333, 1.0, 0.4184], ["Ga", 0.1667, 0.1667, 0.4184], ["Ga", 0.3333, 0.5, 0.4184], ["Ga", 0.5, 0.8333, 0.4184], ["Ga", 0.5, 0.3333, 0.4184], ["Ga", 0.6667, 0.6667, 0.4184], ["Ga", 0.8333, 1.0, 0.4184], ["Ga", 0.6667, 0.1667, 0.4184], ["Ga", 0.8333, 0.5, 0.4184], ["Ga", 0.0, 0.8333, 0.4184], ["Ga", 1.0, 0.3333, 0.4184], ["N", 0.0, 0.5, 0.4052], ["N", 0.1667, 0.8333, 0.4052], ["N", 0.0, 0.0, 0.4052], ["N", 0.1667, 0.3333, 0.4052], ["N", 0.3333, 0.6667, 0.4052], ["N", 0.3333, 0.1667, 0.4052], ["N", 0.5, 0.5, 0.4052], ["N", 0.6667, 0.8333, 0.4052], ["N", 0.5, 0.0, 0.4052], ["N", 0.6667, 0.3333, 0.4052], ["N", 0.8333, 0.6667, 0.4052], ["N", 0.8333, 0.1667, 0.4052], ["Ga", 0.0, 0.5, 0.3648], ["Ga", 0.1667, 0.8333, 0.3648], ["Ga", 0.0, 0.0, 0.3648], ["Ga", 0.1667, 0.3333, 0.3648], ["Ga", 0.3333, 0.6667, 0.3648], ["Ga", 0.3333, 0.1667, 0.3648], ["Ga", 0.5, 0.5, 0.3648], ["Ga", 0.6667, 0.8333, 0.3648], ["Ga", 0.5, 0.0, 0.3648], ["Ga", 0.6667, 0.3333, 0.3648], ["Ga", 0.8333, 0.6667, 0.3648], ["Ga", 0.8333, 0.1667, 0.3648], ["N", 0.1667, 0.6667, 0.3516], ["N", 0.3333, 1.0, 0.3516], ["N", 0.1667, 0.1667, 0.3516], ["N", 0.3333, 0.5, 0.3516], ["N", 0.5, 0.8333, 0.3516], ["N", 0.5, 0.3333, 0.3516], ["N", 0.6667, 0.6667, 0.3516], ["N", 0.8333, 1.0, 0.3516], ["N", 0.6667, 0.1667, 0.3516], ["N", 0.8333, 0.5, 0.3516], ["N", 0.0, 0.8333, 0.3516], ["N", 1.0, 0.3333, 0.3516], ["H", 0.3333, 1.0, 0.3305], ["H", 0.1667, 0.1667, 0.3305], ["H", 0.3333, 0.5, 0.3305], ["H", 0.5, 0.8333, 0.3305], ["H", 0.6667, 0.6667, 0.3305], ["H", 0.6667, 0.1667, 0.3305], ["H", 0.8333, 0.5, 0.3305], ["H", 0.0, 0.8333, 0.3305], ["H", 1.0, 0.3333, 0.3305], ["Ga", 0.9981, 0.4993, 0.9994], ["Ga", 0.1635, 0.8313, 0.0], ["Ga", 0.0018, 0.0031, 0.0026], ["Ga", 0.1619, 0.3346, 0.0023], ["Ga", 0.3321, 0.6658, 0.9995], ["Ga", 0.3307, 0.1659, 0.001], ["Ga", 0.4941, 0.4936, 0.998], ["Ga", 0.6672, 0.8308, 0.001], ["Ga", 0.4969, 0.9973, 0.0004], ["Ga", 0.6649, 0.3289, 0.9995], ["Ga", 0.8323, 0.6635, 0.9991], ["Ga", 0.831, 0.1666, 0.0001], ["N", 0.1654, 0.6656, 0.013], ["N", 0.3296, 0.9988, 0.0134], ["N", 0.1661, 0.1699, 0.0144], ["N", 0.333, 0.5007, 0.0131], ["N", 0.5, 0.8306, 0.013], ["N", 0.4993, 0.3317, 0.0126], ["N", 0.663, 0.6591, 0.0123], ["N", 0.8327, 0.0006, 0.0136], ["N", 0.6626, 0.1622, 0.0136], ["N", 0.8317, 0.4987, 0.0126], ["N", 0.9975, 0.8316, 0.0135], ["N", 0.9963, 0.3341, 0.014], ["Ga", 0.1665, 0.6663, 0.0533], ["Ga", 0.3328, 0.9997, 0.0536], ["Ga", 0.1669, 0.1673, 0.0544], ["Ga", 0.3342, 0.5009, 0.0534], ["Ga", 0.4999, 0.8329, 0.0534], ["Ga", 0.5005, 0.3337, 0.0532], ["Ga", 0.6661, 0.6648, 0.053], ["Ga", 0.833, 0.0006, 0.0538], ["Ga", 0.6661, 0.1661, 0.0535], ["Ga", 0.8333, 0.5, 0.0531], ["Ga", 0.9997, 0.8324, 0.0537], ["Ga", 0.9992, 0.3337, 0.0539], ["N", 0.0, 0.5, 0.0668], ["N", 0.1667, 0.8333, 0.0668], ["N", 0.0, 0.0, 0.0668], ["N", 0.1667, 0.3333, 0.0668], ["N", 0.3333, 0.6667, 0.0668], ["N", 0.3333, 0.1667, 0.0668], ["N", 0.5, 0.5, 0.0668], ["N", 0.6667, 0.8333, 0.0668], ["N", 0.5, 0.0, 0.0668], ["N", 0.6667, 0.3333, 0.0668], ["N", 0.8333, 0.6667, 0.0668], ["N", 0.8333, 0.1667, 0.0668], ["Ga", 0.0, 0.5, 0.1072], ["Ga", 0.1667, 0.8333, 0.1072], ["Ga", 0.0, 0.0, 0.1072], ["Ga", 0.1667, 0.3333, 0.1072], ["Ga", 0.3333, 0.6667, 0.1072], ["Ga", 0.3333, 0.1667, 0.1072], ["Ga", 0.5, 0.5, 0.1072], ["Ga", 0.6667, 0.8333, 0.1072], ["Ga", 0.5, 0.0, 0.1072], ["Ga", 0.6667, 0.3333, 0.1072], ["Ga", 0.8333, 0.6667, 0.1072], ["Ga", 0.8333, 0.1667, 0.1072], ["N", 0.1667, 0.6667, 0.1205], ["N", 0.3333, 1.0, 0.1205], ["N", 0.1667, 0.1667, 0.1205], ["N", 0.3333, 0.5, 0.1205], ["N", 0.5, 0.8333, 0.1205], ["N", 0.5, 0.3333, 0.1205], ["N", 0.6667, 0.6667, 0.1205], ["N", 0.8333, 1.0, 0.1205], ["N", 0.6667, 0.1667, 0.1205], ["N", 0.8333, 0.5, 0.1205], ["N", 0.0, 0.8333, 0.1205], ["N", 1.0, 0.3333, 0.1205], ["Ga", 0.1667, 0.6667, 0.1609], ["Ga", 0.3333, 1.0, 0.1609], ["Ga", 0.1667, 0.1667, 0.1609], ["Ga", 0.3333, 0.5, 0.1609], ["Ga", 0.5, 0.8333, 0.1609], ["Ga", 0.5, 0.3333, 0.1609], ["Ga", 0.6667, 0.6667, 0.1609], ["Ga", 0.8333, 1.0, 0.1609], ["Ga", 0.6667, 0.1667, 0.1609], ["Ga", 0.8333, 0.5, 0.1609], ["Ga", 0.0, 0.8333, 0.1609], ["Ga", 1.0, 0.3333, 0.1609], ["N", 0.0, 0.5, 0.1741], ["N", 0.1667, 0.8333, 0.1741], ["N", 0.0, 0.0, 0.1741], ["N", 0.1667, 0.3333, 0.1741], ["N", 0.3333, 0.6667, 0.1741], ["N", 0.3333, 0.1667, 0.1741], ["N", 0.5, 0.5, 0.1741], ["N", 0.6667, 0.8333, 0.1741], ["N", 0.5, 0.0, 0.1741], ["N", 0.6667, 0.3333, 0.1741], ["N", 0.8333, 0.6667, 0.1741], ["N", 0.8333, 0.1667, 0.1741], ["Ga", 0.0, 0.5, 0.2145], ["Ga", 0.1667, 0.8333, 0.2145], ["Ga", 0.0, 0.0, 0.2145], ["Ga", 0.1667, 0.3333, 0.2145], ["Ga", 0.3333, 0.6667, 0.2145], ["Ga", 0.3333, 0.1667, 0.2145], ["Ga", 0.5, 0.5, 0.2145], ["Ga", 0.6667, 0.8333, 0.2145], ["Ga", 0.5, 0.0, 0.2145], ["Ga", 0.6667, 0.3333, 0.2145], ["Ga", 0.8333, 0.6667, 0.2145], ["Ga", 0.8333, 0.1667, 0.2145], ["N", 0.1667, 0.6667, 0.2277], ["N", 0.3333, 1.0, 0.2277], ["N", 0.1667, 0.1667, 0.2277], ["N", 0.3333, 0.5, 0.2277], ["N", 0.5, 0.8333, 0.2277], ["N", 0.5, 0.3333, 0.2277], ["N", 0.6667, 0.6667, 0.2277], ["N", 0.8333, 1.0, 0.2277], ["N", 0.6667, 0.1667, 0.2277], ["N", 0.8333, 0.5, 0.2277], ["N", 0.0, 0.8333, 0.2277], ["N", 1.0, 0.3333, 0.2277], ["H", 0.3333, 1.0, 0.2488], ["H", 0.1667, 0.1667, 0.2488], ["H", 0.3333, 0.5, 0.2488], ["H", 0.5, 0.8333, 0.2488], ["H", 0.6667, 0.6667, 0.2488], ["H", 0.6667, 0.1667, 0.2488], ["H", 0.8333, 0.5, 0.2488], ["H", 0.0, 0.8333, 0.2488], ["H", 1.0, 0.3333, 0.2488], ["O", 0.0268, 0.3031, 0.7475], ["O", 0.175, 0.8402, 0.6198], ["Ti", 0.623, 0.2348, 0.8538], ["O", 0.3544, 0.9833, 0.6641], ["O", 0.1181, 0.9557, 0.6636], ["Ti", 0.8899, 0.5272, 0.814], ["Ti", 0.765, 0.0948, 0.813], ["O", 0.8345, 0.4816, 0.9205], ["O", 0.2043, 0.2065, 0.6659], ["O", 0.6336, 0.6549, 0.7025], ["Ti", 0.8611, 0.8531, 0.9478], ["O", 0.7776, 0.5621, 0.7926], ["O", 0.9867, 0.35, 0.917], ["O", 0.8023, 0.4296, 0.8504], ["Ti", 0.9836, 0.3359, 0.6374], ["Ti", 0.7691, 0.4955, 0.8841], ["Ba", 0.0998, 0.3476, 0.7976], ["Ti", 0.3339, 0.3367, 0.6857], ["O", 0.4588, 0.9607, 0.9635], ["O", 0.9857, 0.9671, 0.6162], ["O", 0.1786, 0.0138, 0.8198], ["O", 0.1505, 0.6534, 0.921], ["O", 0.4053, 0.1475, 0.7746], ["O", 0.9267, 0.1354, 0.8284], ["O", 0.2531, 0.2813, 0.7671], ["O", 0.3582, 0.9037, 0.8147], ["Ti", 0.845, 0.5052, 0.641], ["O", 0.9234, 0.8212, 0.7066], ["Ti", 0.9876, 0.6549, 0.9306], ["O", 0.8539, 0.363, 0.6593], ["O", 0.9587, 0.6587, 0.6643], ["O", 0.8326, 0.034, 0.7794], ["Ti", 0.2839, 0.5491, 0.6463], ["O", 0.1665, 0.856, 0.7713], ["Ti", 0.5428, 0.3946, 0.6371], ["O", 0.8784, 0.6647, 0.6155], ["O", 0.677, 0.3158, 0.9623], ["O", 0.298, 0.1685, 0.9636], ["O", 0.3166, 0.6748, 0.6161], ["O", 0.6288, 0.3481, 0.7591], ["O", 0.6926, 0.5118, 0.6601], ["Ti", 0.7783, 0.6533, 0.6922], ["O", 0.7726, 0.7583, 0.7612], ["Ti", 0.7984, 0.2964, 0.9409], ["Ba", 0.1829, 0.9157, 0.7146], ["Ti", 0.2874, 0.3325, 0.9431], ["O", 0.3204, 0.6703, 0.9609], ["O", 0.4695, 0.0655, 0.8721], ["O", 0.8008, 0.8742, 0.913], ["O", 0.5553, 0.8361, 0.7593], ["Ti", 0.1828, 0.029, 0.9381], ["O", 0.5464, 0.2491, 0.822], ["O", 0.4938, 0.4917, 0.6154], ["Ti", 0.4255, 0.3042, 0.7535], ["Ti", 0.2982, 0.1074, 0.6517], ["O", 0.8379, 0.1898, 0.9629], ["O", 0.6717, 0.3706, 0.6168], ["O", 0.1162, 0.4461, 0.6644], ["Ti", 0.7392, 0.9024, 0.7535], ["O", 0.6081, 0.3308, 0.8855], ["O", 0.4521, 0.2712, 0.6677], ["O", 0.1569, 0.3478, 0.9637], ["O", 0.2763, 0.456, 0.9189], ["Ti", 0.1699, 0.6871, 0.7711], ["Ti", 0.1274, 0.4765, 0.9356], ["Ba", 0.2017, 0.869, 0.861], ["Ti", 0.4981, 0.0465, 0.9071], ["O", 0.5871, 0.0559, 0.7855], ["O", 0.768, 0.9574, 0.7174], ["O", 0.9627, 0.6746, 0.8899], ["O", 0.8936, 0.0877, 0.6673], ["O", 0.3162, 0.9978, 0.9209], ["O", 0.5221, 0.5002, 0.7534], ["O", 0.4528, 0.4616, 0.9601], ["Ti", 0.2843, 0.9946, 0.796], ["O", 0.9943, 0.6876, 0.8294], ["O", 0.3646, 0.1887, 0.6178], ["O", 0.7971, 0.2841, 0.8012], ["O", 0.0152, 0.8537, 0.9226], ["O", 0.6255, 0.8892, 0.8178], ["O", 0.9552, 0.9153, 0.8638], ["Ti", 0.1471, 0.2576, 0.7352], ["O", 0.3207, 0.6853, 0.7856], ["O", 0.8579, 0.6871, 0.9601], ["O", 0.6854, 0.8727, 0.6169], ["O", 0.3596, 0.2432, 0.7199], ["Ba", 0.4212, 0.6733, 0.7152], ["O", 0.7962, 0.5554, 0.7236], ["Ti", 0.9923, 0.8173, 0.6421], ["O", 0.4433, 0.8599, 0.9121], ["Ba", 0.9667, 0.4396, 0.7101], ["O", 0.0116, 0.0009, 0.964], ["O", 0.7105, 0.1351, 0.8492], ["O", 0.9658, 0.4677, 0.6154], ["Ba", 0.8969, 0.1263, 0.8831], ["O", 0.1608, 0.3848, 0.6181], ["Ti", 0.3216, 0.8244, 0.9439], ["Ti", 0.8829, 0.7946, 0.8897], ["O", 0.9953, 0.498, 0.9609], ["O", 0.2456, 0.4015, 0.7114], ["O", 0.0605, 0.0866, 0.7175], ["Ti", 0.4889, 0.8619, 0.7945], ["O", 0.3982, 0.4972, 0.6647], ["O", 0.8423, 0.8345, 0.6591], ["O", 0.1633, 0.8278, 0.9614], ["O", 0.6858, 0.1587, 0.9146], ["Ba", 0.9085, 0.863, 0.8099], ["Ti", 0.6172, 0.2343, 0.788], ["Ti", 0.8438, 0.9801, 0.6351], ["O", 0.8807, 0.1646, 0.6166], ["Ba", 0.5282, 0.6759, 0.921], ["O", 0.7116, 0.6272, 0.8832], ["Ti", 0.3368, 0.8477, 0.6382], ["Ti", 0.7094, 0.5642, 0.7557], ["O", 0.1718, 0.6656, 0.7349], ["Ti", 0.909, 0.9767, 0.6952], ["O", 0.1862, 0.1661, 0.9186], ["O", 0.024, 0.5353, 0.7884], ["O", 0.4756, 0.9648, 0.617], ["O", 0.699, 0.8219, 0.9638], ["O", 0.3309, 0.7153, 0.6656]]}, "definitions": "The barrier for holes is the channel's valence edge less the insulator's, and that for electrons is the insulator's conduction edge less the channel's. By our own rule, the glass's valence edge passes over one filled level for every 20 anions, which in oxides usually puts it 0.2 to 0.7 eV under the highest, and with nitrogen can put it further. Its conduction edge passes over up to as many empty levels that are spread over fewer than ten atoms.", "run_times": ["r²SCAN and HSE06 on the channel's crystal (4 atoms): 11 s on 16 vCPUs (Intel Xeon).", "melt, quench and vibrations of the glass with PET-MAD, 6 runs (98 atoms): 1,739 to 1,841 s each on 4 vCPUs (AMD EPYC).", "r²SCAN relaxation of the glass in the DFT code, 6 runs (98 atoms): 158 to 396 s each on 16 vCPUs (AMD EPYC).", "levels of the glass in the DFT code, once with HSE06 and twice with dielectric-dependent PBE0, 6 runs (98 atoms): 265 to 451 s each on 16 vCPUs (AMD EPYC, Intel Xeon).", "melt and quench of the insulator on the channel with PET-MAD, 10 runs (289 atoms): 745 to 2,217 s each on 16 vCPUs (AMD EPYC, Intel Xeon).", "r²SCAN relaxation of the stack in the DFT code, 10 runs (379 atoms): 471 to 1,445 s each on 16 vCPUs (AMD EPYC)."]}